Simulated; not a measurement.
{"formula": "Fr3KTe2", "space_group": "P-4m2", "property": "spin–orbit splittings at the band edges", "method": {"name": "r²SCAN with spin–orbit coupling", "program": "dft", "known_error": "In our tests on 11 semiconductors with no atom heavier than tellurium, r²SCAN's split-off energies were typically 5% under the measured ones (in Carrier and Wei, arXiv:cond-mat/0403409), while its gaps are usually too narrow, and its spin splittings have had only one test against measurement (Sakano et al., arXiv:1205.3005)."}, "notes": ["The bands, and so the gap, were made self-consistent with spin–orbit coupling, with no atom moved.", "Coordinates of k are in the reciprocal axes of the conventional cell.", "The remaining notes are on the crystal's structure and ground state.", "Nearly all the compounds of Fr from which the hull is built are copies of like elements' compounds, so a missing competing phase is likelier than usual.", "The gap in r²SCAN+rVV10 is typically 20 to 30% too narrow, by our tests."], "structure": {"cell": {"a": 6.248, "c": 8.819}, "sites": [["Fr", "1a", 0, 0, 0], ["Fr", "1b", 0.5, 0.5, 0], ["Fr", "1c", 0.5, 0.5, 0.5], ["K", "1d", 0, 0, 0.5], ["Te", "2g", 0, 0.5, 0.2626]], "relaxed_in": "r²SCAN+rVV10", "starting_structure": "a guess, made by putting other elements into another crystal's structure, with its cell estimated from like compounds, by learned potentials and a fit to DFT's volumes"}, "values": {"r²SCAN_gap_without_the_coupling_eV": 1.73, "r²SCAN_gap_with_the_coupling_eV": 1.7, "valence_top_at": "near k = (0.48, 0.47, 0)", "conduction_bottom_at": "Γ", "valence_spin_splitting_meV": 6, "valence_spin_splitting_coefficient_α_eV_Å": 0.09, "conduction_spin_splitting_meV": 0, "conduction_spin_splitting_coefficient_α_eV_Å": "under 0.05"}, "ground_state": {"method": "r²SCAN+rVV10", "program": "dft", "energy_above_hull_meV_per_atom": 70, "magnetic_order": "none"}, "notes_on_the_results": {"notes": ["Without the coupling, neither edge is a threefold level that lies clear of the other bands, so no split-off energy is given.", "Spins at the valence edge: the band's two branches lie 6.4 meV apart. The edge lies 0.038 Å⁻¹ from M, where time reversal makes them meet, and 1.6 meV higher than the band there. Near M they part by 2αk, with a linear coefficient α of 0.09 eV Å across [0 0 1] and next to nothing along it. The spins turn the opposite way to k as k goes round the point, in Dresselhaus's pattern. Their component along any one axis makes up at most 50% of their squared length, with each direction of k weighted by its splitting squared. Rashba's pattern makes up 0% of the spins' squared length, with the same weights.", "Spins at the conduction edge: the band's two branches lie within 1 meV of each other. Near Γ they have no splitting that is linear in k, or one with a coefficient under 0.05 eV Å."]}, "run_times": {"this_property": ["r²SCAN single point, 2 runs (6 atoms): 9 s (36 k-points) and 17 s (108 k-points) on 4 vCPUs (Intel Xeon).", "r²SCAN single point with band energies, 3 runs (6 atoms, 36 k-points): from 11 s (bands at 7 k-points) to 42 s (bands at 13 k-points) on 4 vCPUs (Intel Xeon), summing to 86 s.", "r²SCAN+SOC single point with band energies (6 atoms, 36 k-points, with a search for the band edges over many further k-points): 2.5 min on 16 vCPUs (Intel Xeon).", "Together these used 47 vCPU-minutes."]}}